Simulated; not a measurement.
{"material": "amorphous SiO₂/largely crystalline HfO₂ with an oxide layer of 50% Lu and 50% P", "family": "dipole layers between amorphous silica and largely crystalline hafnia", "design": {"dopant": "P", "codopant": "Lu", "share": 50}, "added_cations_1e14_per_cm2": {"Lu": 3.63, "P": 3.63}, "method": "Learned potentials made this structure. NEP89 quenched the two films, and PET-MAD relaxed them, and then, with every mass set to 25 u, melted the middle of the stack at 5000 K, held it at 3200 K for 4.5 ps, cooled it to 1400 K in 9 ps and then to 100 K, and relaxed it. r²SCAN at 500 eV (PAW, Γ point, dipole correction) then relaxed it for up to 12 steps, towards 0.12 eV/Å. Atoms tagged 0 stayed where the potentials put them, and those tagged 2 moved as one body. The undoped stacks' and crystalline oxides' values were calculated beforehand in the DFT code, with the same PAW files. A threshold shift is the vacuum step of a blank, which is the same stack with a layer of HfO₂, less this stack's. In trials with P alone, no chain of bonds joined the silica to the hafnia in 3 of 16 cells. The shift of such a cell is that of two separate faces with the oxide between them, and not of a bonded gate stack.", "check_against_measurements": "This method missed its check: for six elements, differences between mean shifts were 0.32 V off, where 0.25 was allowed and predicting no change gives 0.44. That supports a large change's direction, and not its size. The other quantities are unchecked. No measured shift was compared for Lu. No measured shift was compared for P.", "limits": "There is no silicon channel, gate metal or fixed charge, and the layer was put at the interface by hand. The potentials have no explicit long-range electrostatics. PET-MAD's energies favour large dipoles more than r²SCAN's do, so it probably exaggerates differences between layers. The slab's free faces can set its gap. The melt's height is fixed by an assumed volume for each oxide, which the added thickness mostly repeats.", "note": "This is one small glass. Its step scatters from glass to glass by 0.6 to 1.2 V, depending on the layer, so only the mean of many is a prediction. A state's shares are as the DFT code divides it among the atoms, and another division would give other shares.", "zero_of_the_shifts": "The blank only adds HfO₂ to HfO₂, which should shift nothing, yet its vacuum step lies 0.26 ± 0.05 V from that of the stack with no layer, for an unknown cause. So the zero of these shifts is unsure by about that much, and those from the blank were mostly more negative than the measured ones.", "threshold_shift_of_all_cells_V": {"mean": -0.295, "standard_error": 0.094, "cells": 126, "mean_from_the_stack_with_no_layer": -0.034}, "r2SCAN": {"vacuum_step_hafnia_less_silica_eV": -2.279, "slab_gap_eV": 3.86, "highest_filled_state_shares": {"O": 0.86, "Si": 0.02, "Hf": 0.02, "P": 0.0, "Lu": 0.1}, "lowest_empty_state_shares": {"O": 0.39, "Si": 0.0, "Hf": 0.61, "P": 0.0, "Lu": 0.0}, "threshold_shift_V": 1.363, "largest_force_left_eV_per_angstrom": 0.11, "dopants": {"Lu": {"effective_coordination_number": 4.61, "oxygen_bond_angstrom": 2.137, "share_of_its_oxygens_on_Si": 0.26, "share_of_its_oxygens_on_Hf": 0.47}, "P": {"effective_coordination_number": 3.97, "oxygen_bond_angstrom": 1.538, "share_of_its_oxygens_on_Si": 0.12, "share_of_its_oxygens_on_Hf": 0.56}}, "Si_O_Si_bridges": 45, "oxygens_on_one_Si": 6, "O_O_bonds": 0}, "structure_from_the_learned_potentials": {"cell_angstrom": [10.5, 10.5, 30.0], "elements": "O O O O O O O O O O Si O O Si O Si O Si Si Si O O Si O Si Si O O O O O O O O O Si Si Si Si O O O O Si Si Si Si O O O O O O Si O Si Si Si O Si Si O O O Si O O O O O O O O O Hf O O Hf O O O O Hf Hf O Hf Hf O O O O O O O Hf Hf Hf O O O Hf O O O O Hf O O O O O Hf Hf O O O O Hf O O O Hf Hf O O Hf Hf O O O Hf O Hf O O Hf Hf O Hf O Hf O O O O P O O Lu P O O O O P O O O Lu P Lu O O O O O Lu O", "tags": "111111010110011001101100110001111110100000001100101011010100010101000000212212122222111121121111122112211112221212222211212122112222211111212211111111111111111111111111", "positions_angstrom": [[0.655, 5.837, 13.539], [2.829, 6.866, 12.791], [8.364, 9.773, 9.997], [0.205, 10.142, 10.973], [1.32, 4.132, 11.494], [9.64, 3.785, 13.084], [4.453, 9.65, 6.843], [7.648, 2.103, 12.56], [8.537, 1.467, 6.394], [8.18, 7.202, 10.358], [2.197, 6.052, 14.03], [7.376, 3.233, 5.081], [0.946, 4.693, 7.083], [0.882, 0.477, 12.176], [5.632, 0.295, 10.718], [6.876, 3.673, 9.005], [5.668, 2.308, 6.606], [5.646, 9.859, 12.041], [1.013, 2.823, 10.568], [7.638, 4.477, 6.122], [7.582, 4.654, 10.073], [6.984, 2.116, 9.456], [7.037, 1.801, 5.866], [3.736, 7.984, 8.902], [9.22, 2.408, 12.349], [9.879, 10.088, 9.594], [4.227, 7.091, 6.495], [0.634, 2.072, 6.674], [2.06, 8.692, 6.976], [7.073, 9.03, 12.102], [5.584, 0.406, 13.241], [4.663, 6.508, 10.939], [5.568, 2.734, 14.233], [9.872, 2.54, 10.819], [9.8, 5.617, 11.24], [10.15, 5.696, 7.107], [7.483, 8.591, 10.603], [1.544, 3.213, 7.412], [5.978, 0.838, 9.253], [6.539, 0.26, 5.489], [0.088, 8.867, 8.809], [5.784, 6.479, 8.472], [7.687, 3.846, 7.62], [4.573, 2.698, 7.732], [4.359, 7.19, 12.41], [5.016, 7.313, 9.607], [0.469, 8.68, 7.227], [9.09, 5.178, 5.982], [6.057, 8.499, 9.872], [5.279, 3.87, 8.647], [4.434, 8.812, 12.167], [10.352, 9.984, 6.451], [1.757, 1.601, 11.358], [6.547, 1.625, 13.704], [9.738, 0.863, 8.581], [0.135, 4.865, 12.375], [5.798, 6.813, 6.864], [8.776, 5.765, 10.034], [4.536, 1.378, 8.688], [9.944, 0.983, 6.981], [3.575, 8.362, 7.313], [5.322, 6.636, 13.534], [6.461, 5.6, 6.035], [10.11, 1.199, 13.029], [6.073, 9.755, 6.706], [1.562, 10.227, 13.393], [9.519, 5.755, 8.6], [6.605, 8.215, 6.554], [3.15, 3.108, 7.071], [6.627, 10.364, 8.122], [1.504, 2.949, 9.0], [10.481, 7.232, 6.71], [4.718, 1.373, 23.101], [10.195, 2.57, 20.839], [1.215, 8.094, 24.491], [1.213, 9.348, 22.908], [8.192, 7.649, 20.192], [6.464, 5.509, 23.391], [4.242, 10.37, 18.887], [1.218, 6.622, 23.103], [6.464, 4.135, 24.861], [8.212, 9.35, 22.908], [9.965, 5.511, 23.391], [4.717, 2.842, 24.493], [2.225, 7.1, 15.341], [3.056, 1.555, 18.617], [1.381, 9.576, 20.74], [0.891, 7.942, 19.769], [8.215, 6.625, 23.101], [6.362, 2.84, 20.964], [1.374, 2.834, 18.053], [1.218, 4.097, 22.911], [8.688, 3.116, 18.957], [4.601, 5.802, 19.545], [1.233, 3.912, 20.822], [2.739, 6.63, 19.626], [5.364, 9.172, 17.578], [2.967, 1.695, 24.918], [2.965, 4.136, 24.869], [3.011, 0.223, 21.298], [8.127, 9.526, 20.726], [9.96, 1.696, 24.918], [2.967, 6.946, 24.919], [6.706, 5.347, 21.03], [6.671, 2.75, 16.939], [8.093, 3.708, 20.823], [5.816, 8.474, 19.534], [6.464, 9.386, 24.866], [8.216, 1.378, 23.092], [4.715, 6.625, 23.099], [2.944, 2.895, 20.375], [9.963, 0.26, 23.392], [4.737, 4.026, 20.689], [6.464, 6.944, 24.918], [9.965, 6.946, 24.917], [4.721, 9.349, 22.906], [4.712, 4.097, 22.91], [2.965, 0.26, 23.391], [3.171, 8.214, 20.779], [9.991, 10.286, 21.23], [1.214, 1.373, 23.108], [6.611, 6.554, 19.204], [4.717, 8.094, 24.491], [1.237, 5.285, 19.336], [2.965, 9.387, 24.86], [8.215, 2.844, 24.487], [4.639, 9.608, 20.783], [6.435, 10.436, 21.302], [8.215, 4.102, 22.905], [6.47, 1.693, 24.916], [8.214, 8.094, 24.492], [9.964, 4.138, 24.862], [6.467, 0.257, 23.39], [3.506, 1.55, 16.782], [10.081, 1.538, 17.032], [9.892, 1.407, 19.158], [8.238, 4.25, 17.106], [7.688, 5.253, 15.595], [1.215, 2.846, 24.495], [8.442, 5.895, 18.305], [2.966, 5.508, 23.396], [9.96, 9.387, 24.863], [9.862, 5.171, 21.249], [8.466, 0.108, 19.148], [1.32, 2.312, 15.496], [7.703, 9.987, 15.542], [2.835, 7.484, 17.748], [1.285, 0.454, 19.23], [0.55, 0.166, 15.188], [0.545, 2.742, 16.743], [6.426, 4.626, 18.332], [6.068, 7.31, 17.331], [4.785, 2.884, 18.77], [7.532, 0.858, 14.813], [2.655, 8.164, 16.37], [2.896, 5.288, 21.322], [7.078, 8.781, 14.873], [4.066, 8.735, 16.053], [6.429, 6.796, 15.218], [5.56, 3.559, 17.594], [3.716, 2.963, 15.145], [6.911, 10.166, 16.885], [2.855, 4.684, 14.438], [4.589, 4.218, 16.644], [9.19, 9.785, 15.707], [1.642, 9.284, 16.388], [9.928, 6.483, 19.623], [10.222, 4.009, 16.556]]}, "structure_after_r2SCAN": {"cell_angstrom": [10.5, 10.5, 30.0], "elements": "O O O O O O O O O O Si O O Si O Si O Si Si Si O O Si O Si Si O O O O O O O O O Si Si Si Si O O O O Si Si Si Si O O O O O O Si O Si Si Si O Si Si O O O Si O O O O O O O O O Hf O O Hf O O O O Hf Hf O Hf Hf O O O O O O O Hf Hf Hf O O O Hf O O O O Hf O O O O O Hf Hf O O O O Hf O O O Hf Hf O O Hf Hf O O O Hf O Hf O O Hf Hf O Hf O Hf O O O O P O O Lu P O O O O P O O O Lu P Lu O O O O O Lu O", "tags": "111111010110011001101100110001111110100000001100101011010100010101000000212212122222111121121111122112211112221212222211212122112222211111212211111111111111111111111111", "positions_angstrom": [[0.777, 5.918, 13.54], [2.924, 7.005, 12.829], [8.425, 9.775, 10.042], [0.319, 10.21, 10.929], [1.441, 4.208, 11.484], [9.838, 3.784, 13.132], [4.453, 9.65, 6.843], [7.848, 2.102, 12.44], [8.537, 1.467, 6.394], [8.21, 7.188, 10.393], [2.302, 6.202, 14.065], [7.376, 3.233, 5.081], [0.946, 4.693, 7.083], [1.057, 0.499, 12.122], [5.673, 0.316, 10.735], [6.876, 3.673, 9.005], [5.668, 2.308, 6.606], [5.744, 9.928, 12.081], [1.135, 2.879, 10.578], [7.638, 4.477, 6.122], [7.598, 4.647, 10.077], [6.985, 2.115, 9.443], [7.037, 1.801, 5.866], [3.736, 7.984, 8.902], [9.413, 2.432, 12.347], [9.922, 10.105, 9.596], [4.227, 7.091, 6.495], [0.634, 2.072, 6.674], [2.06, 8.692, 6.976], [7.126, 9.035, 12.104], [5.777, 0.496, 13.274], [4.703, 6.583, 10.961], [5.891, 2.924, 14.085], [10.014, 2.581, 10.824], [9.827, 5.586, 11.266], [10.15, 5.696, 7.107], [7.523, 8.589, 10.6], [1.544, 3.213, 7.412], [5.978, 0.838, 9.253], [6.539, 0.26, 5.489], [0.088, 8.867, 8.809], [5.784, 6.479, 8.472], [7.687, 3.846, 7.62], [4.573, 2.698, 7.732], [4.456, 7.283, 12.425], [5.039, 7.345, 9.599], [0.469, 8.68, 7.227], [9.09, 5.178, 5.982], [6.103, 8.515, 9.852], [5.279, 3.87, 8.647], [4.521, 8.906, 12.237], [10.352, 9.984, 6.451], [1.907, 1.664, 11.347], [6.781, 1.717, 13.625], [9.738, 0.863, 8.581], [0.255, 4.916, 12.387], [5.798, 6.813, 6.864], [8.8, 5.75, 10.049], [4.536, 1.378, 8.688], [9.944, 0.983, 6.981], [3.575, 8.362, 7.313], [5.46, 6.705, 13.507], [6.461, 5.6, 6.035], [10.312, 1.225, 13.028], [6.073, 9.755, 6.706], [1.77, 10.249, 13.319], [9.519, 5.755, 8.6], [6.605, 8.215, 6.554], [3.15, 3.108, 7.071], [6.627, 10.364, 8.122], [1.504, 2.949, 9.0], [10.481, 7.232, 6.71], [5.312, 1.789, 22.935], [10.764, 2.998, 20.709], [1.81, 8.51, 24.325], [1.807, 9.764, 22.742], [8.702, 8.071, 19.935], [7.058, 5.925, 23.224], [4.671, 10.649, 18.738], [1.812, 7.038, 22.937], [7.058, 4.55, 24.695], [8.806, 9.766, 22.742], [10.559, 5.927, 23.225], [5.311, 3.258, 24.326], [2.381, 7.272, 15.386], [3.596, 1.897, 18.491], [1.966, 9.963, 20.592], [1.453, 8.346, 19.608], [8.809, 7.041, 22.935], [6.97, 3.24, 20.81], [1.912, 3.157, 17.832], [1.812, 4.512, 22.745], [9.284, 3.511, 18.804], [5.13, 6.11, 19.364], [1.804, 4.335, 20.658], [3.311, 7.015, 19.514], [5.576, 9.336, 17.376], [3.561, 2.111, 24.752], [3.559, 4.552, 24.703], [3.602, 0.618, 21.135], [8.727, 9.919, 20.559], [10.555, 2.112, 24.752], [3.561, 7.362, 24.753], [7.265, 5.753, 20.857], [7.248, 3.056, 16.782], [8.683, 4.145, 20.649], [6.174, 8.71, 19.33], [7.059, 9.802, 24.7], [8.81, 1.794, 22.926], [5.31, 7.04, 22.933], [3.498, 3.304, 20.222], [10.557, 0.676, 23.226], [5.322, 4.379, 20.512], [7.058, 7.359, 24.752], [10.559, 7.362, 24.751], [5.315, 9.765, 22.74], [5.306, 4.513, 22.744], [3.559, 0.676, 23.225], [3.697, 8.582, 20.706], [10.578, 10.71, 21.067], [1.808, 1.788, 22.942], [7.127, 6.894, 18.979], [5.311, 8.51, 24.324], [1.811, 5.689, 19.157], [3.56, 9.803, 24.694], [8.809, 3.26, 24.321], [5.205, 9.951, 20.607], [7.012, 10.769, 21.118], [8.809, 4.518, 22.739], [7.064, 2.109, 24.749], [8.808, 8.51, 24.326], [10.558, 4.553, 24.696], [7.062, 0.673, 23.224], [4.033, 1.805, 16.666], [10.572, 1.82, 16.917], [10.455, 1.792, 19.043], [8.783, 4.568, 16.915], [8.172, 5.543, 15.419], [1.809, 3.262, 24.329], [8.969, 6.236, 18.105], [3.56, 5.924, 23.229], [10.554, 9.803, 24.697], [10.44, 5.624, 21.074], [8.997, 0.545, 19.011], [1.787, 2.448, 15.322], [7.984, 10.197, 15.525], [3.425, 7.903, 17.627], [1.831, 0.836, 19.096], [0.814, 0.368, 15.098], [1.053, 2.989, 16.55], [6.969, 4.926, 18.179], [6.439, 7.539, 17.133], [5.358, 3.172, 18.616], [7.802, 1.037, 14.754], [2.983, 8.425, 16.212], [3.454, 5.697, 21.171], [7.392, 8.993, 14.821], [4.344, 8.972, 15.72], [6.766, 6.971, 15.048], [6.123, 3.846, 17.431], [4.088, 3.213, 15.056], [7.15, 10.38, 16.837], [3.014, 4.883, 14.521], [5.141, 4.485, 16.479], [9.465, 10.024, 15.758], [1.95, 9.521, 16.329], [10.479, 6.898, 19.386], [10.737, 4.248, 16.305]]}, "run_times": ["melt and quench of 2 cells with the learned potential PET-MAD, 64 runs (168 atoms): 2,691 to 5,800 s each on 4 vCPUs (AMD EPYC, Intel Xeon).", "r²SCAN relaxation, 128 runs (168 atoms): 142 to 1,393 s each on 16 vCPUs (AMD EPYC, Intel Xeon).", "HSE06 single point, 4 runs (168 atoms): 432 to 876 s each on 16 vCPUs (AMD EPYC, Intel Xeon)."]}